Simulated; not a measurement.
{"formula": "YSi", "space_group": "Cmcm", "property": "lattice thermal conductivity", "of": {"temperature_K": 600}, "method": {"name": "the phonons' Boltzmann equation with three-phonon, four-phonon and isotope scattering but none by electrons, and wave-like tunnelling between branches, on forces from r²SCAN", "program": "The DFT code, phono3py 4.13 and FourPhonon 1.3, with our own scripts for the force constants", "known_error": "In our test on six metals, against the lattice's part in published calculations that have the electrons' scattering, three came within 15% and three were about 2 to 4 times too high, and four carbides and nitrides that we checked for their high values were 4 to 9 times too high."}, "notes": ["The conductivity is a mean over directions, for the perfect lattice as it is at 0 K, whether or not that survives to this temperature.", "The force constants were fitted to the forces in 128 randomly displaced supercells, without the long-range forces of Born charges, which need a gap.", "In r²SCAN the crystal has no gap, or one of under 0.1 eV. Heat that electrons carry, which is most of a good metal's, is left out, and so is their scattering of phonons. In our test, InAs, InSb and black phosphorus, whose calculated gaps are under 0.1 eV, came within 13% of their measured conductivities. Cu, TiC and θ-TaN came within 15% of the lattice's part in published calculations that have that scattering, but W was 4 times as high. Al was about 2 to 3.5 times as high as published even without it.", "The strongest bonds set the cubic forces' share, which says little of a loosely held atom.", "The carriers' medians are weighted by the heat that each mode carries, and that of the free path needn't be the product of the other two. These medians follow whichever modes still carry the heat, so more scattering can raise them.", "Branches are counted from the lowest at each wavevector.", "The phonons' mesh has 3,570 wavevectors, and a listed mode's share of the heat is that of all its equivalent wavevectors together. The modes nearest Γ also stand for the longer waves that the mesh misses, so their shares, and those of the lowest frequencies, depend on the mesh.", "Tunnelling between branches is in the conductivity, and is left out of the shares of the heat and of the medians. Tunnelling isn't calculated again for any figure in grains, with one isotope or without four-phonon scattering.", "The grains' walls are taken to scatter every phonon.", "The heat capacity and the diffusivity too are the vibrations' alone.", "The supercells' electrons are smeared by 0.2 eV, which weakens any anomaly that comes from the Fermi surface.", "Wavevectors q are in the reciprocal axes of the conventional cell."], "caution": "Some of these results are doubtful; see the notes after them.", "structure": {"cell": {"a": 4.287, "b": 10.561, "c": 3.84}, "sites": [["Y", "4c", 0, 0.1404, 0.25], ["Si", "4c", 0, 0.4244, 0.25]], "relaxed_in": "r²SCAN", "starting_structure": "a calculated one from the Materials Project"}, "values": {"conductivity_W_per_m_K": 9.2, "conductivity_by_axis_W_per_m_K": {"a": 10, "b": 7.3, "c": 9.7}, "isotopically_pure_conductivity_W_per_m_K": 9.2, "conductivity_in_100_nm_grains_W_per_m_K": 5.8, "lattice_thermal_diffusivity_mm2_per_s": 4.9, "isochoric_heat_capacity_MJ_per_m3_K": 1.86, "heat_carriers": {"median_free_path_nm": 45, "median_speed_km_per_s": 3.5, "median_lifetime_ps": 12, "percent_of_heat_capacity_that_carries_half_the_heat": 1.7}, "frequency_below_which_heat_is_carried_cm-1": {"50%": 88, "90%": 133}, "percent_of_heat_by_frequency_cm-1": {"0 to 40": 17, "40 to 60": 14, "60 to 80": 14, "80 to 100": 17, "100 to 120": 20, "120 to 140": 10, "140 to 160": 4, "over 160": 4}, "percent_of_heat_by_branch": {"1": 34, "2": 27, "3": 32, "4": 2, "5": 1, "6": 1, "7 to 12": 3}, "modes_that_carry_the_most_heat": [{"branch": 3, "at": "q = (1/15, 0, 0)", "equivalent_wavevectors": 2, "frequency_cm-1": 31, "speed_km_per_s": 6.0, "lifetime_ps": 110, "percent_of_heat": 2.2}, {"branch": 3, "at": "q = (1/15, 1/7, 0)", "equivalent_wavevectors": 4, "frequency_cm-1": 42, "speed_km_per_s": 6.0, "lifetime_ps": 60, "percent_of_heat": 2.0}, {"branch": 3, "at": "q = (0, 0, 1/17)", "equivalent_wavevectors": 2, "frequency_cm-1": 33, "speed_km_per_s": 6.2, "lifetime_ps": 90, "percent_of_heat": 2.0}, {"branch": 3, "at": "q = (0, 1/7, 0)", "equivalent_wavevectors": 2, "frequency_cm-1": 30, "speed_km_per_s": 6.6, "lifetime_ps": 87, "percent_of_heat": 1.8}, {"branch": 3, "at": "q = (0, 1/7, 1/17)", "equivalent_wavevectors": 4, "frequency_cm-1": 41, "speed_km_per_s": 5.9, "lifetime_ps": 47, "percent_of_heat": 1.5}, {"branch": 1, "at": "q = (1/15, 0, 1/17)", "equivalent_wavevectors": 4, "frequency_cm-1": 25, "speed_km_per_s": 3.4, "lifetime_ps": 120, "percent_of_heat": 1.4}, {"branch": 1, "at": "q = (1/15, 1/7, 0)", "equivalent_wavevectors": 4, "frequency_cm-1": 27, "speed_km_per_s": 3.9, "lifetime_ps": 76, "percent_of_heat": 1.1}, {"branch": 1, "at": "q = (1/15, 1/7, 1/17)", "equivalent_wavevectors": 8, "frequency_cm-1": 29, "speed_km_per_s": 3.4, "lifetime_ps": 54, "percent_of_heat": 1.0}], "heat_capacity_weighted_anharmonic_linewidth_percent_of_frequency": 1.5, "cubic_forces_at_classical_thermal_displacements_percent_of_harmonic": 22, "four_phonon_percent_of_heat_carrying_phonons_scattering": 6, "tunnelling_percent_of_conductivity": 1}, "ground_state": {"method": "r²SCAN", "program": "dft", "energy_above_hull_meV_per_atom": 0, "magnetic_order": "none"}, "notes_on_the_results": {"notes": ["Its phonons live so long that scattering by electrons, which is left out, may well dominate. So the conductivity may be several times too high, and fall too fast with temperature.", "The conductivity would be 8% higher without four-phonon scattering, and unchanged in the relaxation-time approximation.", "Our own correction for the longest sound waves, which phono3py's mesh samples poorly, gives 8% of the conductivity.", "A separate calculation of its harmonic spectrum, by frozen waves, found no imaginary mode at its own wavevectors."]}, "run_times": {"this_property": ["Drawing of randomly displaced supercells: 1 s on 4 vCPUs (Intel Xeon).", "r²SCAN single point, 120 runs: from 6 s (16 atoms, 60 k-points) to 46 s (32 atoms, 4×4×4 k-mesh) on 16 vCPUs, summing to 26 min.", "r²SCAN single point, 12 runs (16 atoms): from 28 s to 37 s (both of those: 48 k-points) on 4 vCPUs, summing to 6.7 min.", "phono3py and FourPhonon, phonon Boltzmann transport with three-phonon scattering and randomly sampled four-phonon processes, after a fit of force constants to given forces (4 atoms, 3,570 three-phonon q-points): 5.0 min on 16 vCPUs (Intel Xeon).", "Together these used 8.8 vCPU-hours."]}}